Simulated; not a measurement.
{"formula": "TeSeO4", "space_group": "Cc", "property": "effective masses", "method": {"name": "r²SCAN without spin–orbit coupling or phonons, as the bare bands' conductivity masses, averaged over each edge's carriers at 300 K", "program": "The DFT code and BoltzTraP2 26.3.1", "known_error": "In our tests against HSE06 with spin–orbit coupling, r²SCAN's mean masses were 8% off for the electrons of 12 semiconductors and 13% off for the holes of nine, which were mostly too light."}, "notes": ["A carrier's mass is the harmonic mean over directions.", "The distance to the next band is the least at one k-point, among the states within 0.1 eV of the edge.", "Spin–orbit coupling on its heavy atoms can change the masses markedly.", "Coordinates of k are in the reciprocal axes of the conventional cell.", "The remaining notes are on the crystal's structure and ground state.", "The gap in r²SCAN is typically 20 to 30% too narrow, by our tests.", "With spin–orbit coupling a gap in r²SCAN is usually too narrow, so it needn't be nearer the real one than the gap without."], "structure": {"cell": {"a": 8.078, "b": 12.558, "c": 4.461, "beta": 123.4}, "sites": [["Te", "4a", 0, 0.1107, 0], ["Se", "4a", 0.0015, 0.3777, 0.2584], ["O", "4a", 0.1882, 0.3902, 0.1808], ["O", "4a", 0.3147, 0.1068, 0.3124], ["O", "4a", 0.4979, 0.4528, 0.885], ["O", "4a", 0.4988, 0.2544, 0.8238]], "relaxed_in": "r²SCAN", "starting_structure": "a measured one from the Crystallography Open Database"}, "values": {"electron_mass_mₑ": 0.57, "electron_masses_by_direction_mₑ": {"normal to the bc plane": 0.23, "along c": 1.3, "along b": 5.0}, "electron_density_of_states_mass_mₑ": 2.3, "effective_density_of_conduction_states_at_300_K_per_cm3": 8.8e+19, "conduction_bottom_at": "near k = (0.13, 0.51, 0.37)", "distance_to_the_next_conduction_band_eV": 0.08, "hole_mass_mₑ": 2.1, "hole_masses_by_direction_mₑ": {"normal to the bc plane": 1.2, "along c": 1.9, "along b": 10}, "hole_density_of_states_mass_mₑ": 6.5, "effective_density_of_valence_states_at_300_K_per_cm3": 4.2e+20, "valence_top_at": "near k = (0.15, 0.51, −0.5)", "distance_to_the_next_valence_band_eV": 0.17}, "ground_state": {"method": "r²SCAN", "program": "dft", "energy_above_hull_meV_per_atom": 0, "magnetic_order": "none"}, "notes_on_the_results": {"notes": ["The valence band comes within 0.02 eV of its top at a point near k = (0.17, 0.5, −0.5) too.", "The remaining notes are on the crystal's structure and ground state.", "The crystal's structure is within 0.1 Å of space group Ima2.", "The crystal's relaxation began in space group P1 with 12 atoms in the primitive cell, and ended within 0.03 Å of the higher symmetry of space group Cc."]}, "run_times": {"this_property": ["r²SCAN single point with band energies, 5 runs (12 atoms, 45 k-points): from 15 s (bands at 146 k-points) to 32 s (bands at 271 k-points) on 16 vCPUs, summing to 2.0 min.", "r²SCAN single point with band energies (12 atoms, 45 k-points, bands at 2 k-points): 9 s on 4 vCPUs (AMD EPYC).", "BoltzTraP2, band interpolation and Boltzmann transport (12 atoms, 4 bands, 669 irreducible k-points): 13 s on 4 vCPUs (AMD EPYC).", "Together these used 33 vCPU-minutes."]}}